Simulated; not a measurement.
{"property": "hyperfine couplings of a paramagnetic defect, as ESR and ENDOR would see them", "host": "germanium", "formula": "Ge", "defect": "Cd on a site of Ge", "symbol": "Cd_Ge", "charge": -1, "spin_S": "1/2", "method": "Every coupling is calculated by DFT, and not measured, in the plane-wave PAW program VASP 6.6.1 (a patched build), with the tensors as in Szász, Hornos, Marsman and Gali (Phys. Rev. B 88, 075202). Each is under its method's name: the screened hybrid HSE06; DD-PBE0, an unscreened hybrid with a share of 1/ε∞ = 0.065 of exact exchange (with ε∞ from HSE06 in our DFT code); the meta-GGA r²SCAN; or the GGA PBEsol. With less exact exchange a trapped carrier tends to spread further. The cell has 216 sites, on the measured lattice (at 298 K, doi:10.1107/S0021889875010965), with one mean-value k-point, a cutoff of 400 eV and the PAW files Cd_GW and Ge_GW. The starting structure and the spin came from an earlier search over sites, shapes and spins, in r²SCAN and HSE06 in our DFT code. HSE06 relaxed it at that spin, aiming at forces under 0.05 eV/Å. Each method was then made self-consistent at that one structure and spin, from HSE06's orbitals. To show the one k-point's error, which is probably smaller in the hybrids, PBEsol was also run on a 2×2×2 Monkhorst–Pack mesh. It leaves out the frozen core's polarisation at Cd and Ge. No quadrupole coupling is given for Ge, as the field gradient there depends too much on the PAW file or on spin–orbit coupling. The calculation is scalar-relativistic, with no spin–orbit coupling, and so has no g shift and no orbital term. It has no vibrations either. Nuclear spins, moments and abundances are from EasySpin's table, after Stone (IAEA INDC(NDS)-0658 and 0650).", "lab_check": "For nuclei other than transition-metal guests' own, the method passed its check against 73 measured couplings of 45 centres: HSE06's median error in a coupling's size was 7%, with 65 within 30%. DD-PBE0's was 7%, r²SCAN's 10% and PBEsol's 19%. HSE06's median error in 16 measured quadrupole couplings' sizes was 8%, and 58 of 71 centres had the point group of their source's model. Signs weren't checked, and many of the measured values were read from abstracts or from others' tables. Another 8 measured centres have no finished calculation.", "known_error": "In tests in HSE06 on a few centres, the largest coupling of the atom with the most spin changed by up to 7% in a cell twice as large (5 centres, in SiC, AlN, Si₃N₄ and HfO₂), by up to 3% with a higher cutoff and finer grids (9 centres), and by under 1% when relaxed further (10). In the first two of those tests, weaker couplings changed by up to 11% and 6%. All of those were at the Γ point. For five more centres in smaller cells of InGaZnO₄, In₂O₃ and ZnO, three of them at a mean-value point, the higher cutoff and finer grids changed none by over 4%. In narrower gaps the spin reaches further, and the errors are larger: for Se⁺ in Si, in PBEsol, 512 sites on a mesh changed the nearest Si's coupling by about 20%, and a weaker one by over a factor of two. Each PAW file was tested on a few small radicals or free ions, against all-electron X2C in PySCF in the same functional, with the coupling's operator by our own code. Each isotope below has VASP's error in a for the worst test with s-like spin, and for the worst with pure p or d spin, whose a comes from polarisation alone, where there was such a test. Those errors are percentages of the all-electron HSE06 value, and a positive one lies on the side away from zero. With p or d spin, much of r²SCAN's and PBEsol's difference from HSE06 in a is this error in the core's treatment, so b and the atoms' spins compare the functionals more fairly. The field gradients weren't tested in that way. Quadrupole couplings of B, Zn, Ga, Ge and In may be somewhat off. Searching 47 defects again, with three times the random moves, found a state that was over 0.1 eV lower at 5 of their 154 stable charges (3%), all in oxides.", "definitions": "Couplings are for H = S·A·I, with the state's whole spin S, and include the sign of the isotope's magnetic moment. The isotropic part a is the contact term. The axial part b is half of the dipolar principal value of largest size, so an axial tensor has a + 2b along its axis and a − b across it. At g = 2, 28.0 MHz splits a line by 1 mT. Vzz is the electric field gradient's principal value of largest size, and η is |Vxx − Vyy|/|Vzz|. In the methods other than HSE06, b and Vzz are from the principal values whose axes lie nearest to HSE06's. An atom's spin is the net spin, in electrons, of all the space that is nearer to it than to any other atom, so a vacancy's is shared among its neighbours. The parts by angular momentum are those within its PAW sphere, which misses much of a diffuse orbital and can take in some of a neighbour's. Places are in Å from the defect's middle. They and the axes are in the Cartesian frame of the primitive cell below. A small v is a vacancy.", "notes": ["In HSE06 19% of the net spin lies on the half of the cell's atoms that are furthest from the defect and from its main spins, so its couplings probably depend on the cell's size.", "In PBEsol on the mesh a level is partly filled, or a filled one lies above an empty one, so there the state isn't a gapped ground state at this spin.", "In PBEsol the largest coupling of the atom with the most spin differs between the one k-point and the mesh by 23% of the larger, so the other methods' values may be rough too."], "structure_in_HSE06": {"in_words": "One Cd lies on a 4-fold site of Ge, with 4 Ge at 2.51 to 2.58 Å.", "atoms_as_element_x_y_z_spin": ["Cd 0.00 0.00 0.00 0.09", "Ge -1.44 -1.43 1.48 0.00", "Ge -1.44 1.51 -1.41 0.04", "Ge 1.51 -1.43 -1.41 0.04", "Ge 1.50 1.50 1.48 0.21"]}, "spin_on_all_atoms_by_element": {"HSE06": {"Cd": 0.09, "Ge": 0.92}, "DD-PBE0": {"Cd": 0.07, "Ge": 0.93}, "r²SCAN": {"Cd": 0.07, "Ge": 0.93}, "PBEsol": {"Cd": 0.06, "Ge": 0.94}, "PBEsol on the mesh": {"Cd": 0.06, "Ge": 0.94}}, "isotopes": {"¹¹¹Cd": {"I": "1/2", "γ/2π_MHz/T": -9.069, "natural_abundance_percent": 12.8, "tests_on_radicals": {"with s-like spin": {"all_electron_a_in_HSE06_MHz": -3658, "VASP's_error_percent": {"HSE06": -2, "r²SCAN": -4, "PBEsol": 2}}, "VASP's_error_in_b_in_HSE06_percent": 3}}, "⁷³Ge": {"I": "9/2", "γ/2π_MHz/T": -1.49, "Q_barn": -0.19, "natural_abundance_percent": 7.73, "tests_on_radicals": {"with s-like spin": {"all_electron_a_in_HSE06_MHz": -209, "VASP's_error_percent": {"HSE06": 1, "r²SCAN": -2, "PBEsol": 1}}, "with pure p spin": {"all_electron_a_in_HSE06_MHz": -60.2, "VASP's_error_percent": {"HSE06": -3, "r²SCAN": -14, "PBEsol": 0}}, "VASP's_error_in_b_in_HSE06_percent": 1}}}, "about_the_shells": "No symmetry was imposed on the runs. The approximate point group has those of the crystal's operations that keep the nearby atoms within 0.07 Å (0.2 Å in a flexible network, if its bonds match), and the main spins and their couplings within 15%, in HSE06 or on a mesh if one was run. Spins and tensors are averaged over it, since the supercell and its k-point often have less symmetry than the defect. Where they split like nuclei by more than that, the group found is too low. A shell is the nuclei of one element that lie about as far from the defect's middle and whose principal values match within about 5% of the largest, by symmetry or by chance. Its values are their mean, and its place, neighbours and axis are those of one of them. Only the defect's own atoms, those with the most spin and the most strongly coupled are given, and none that lies nearly as close to the defect's image in the next cell. The values are for one frozen structure, whose spin can be gathered on fewer atoms than ESR finds. A real centre that hops or tunnels between like distortions shows their average, and one on another of the host's sites may differ.", "approximate_point_group": "Cs", "shells": [{"nucleus": "¹¹¹Cd", "count": 1, "role": "the defect's own", "caution": "Some of these results are doubtful; see the notes after them.", "place_Å": "0.00 0.00 0.00", "from_the_nearest_atom_with_the_most_spin_Å": 2.58, "neighbours": "4 Ge at 2.51 to 2.58 Å", "spin_on_each_atom": {"HSE06": 0.085, "DD-PBE0": 0.067, "r²SCAN": 0.073, "PBEsol": 0.058, "PBEsol on the mesh": 0.058}, "spin_in_its_sphere_in_HSE06": {"s": -0.002, "p": 0.048, "d": 0.011, "f": 0.001}, "isotropic_a_MHz": {"HSE06": 96.3, "DD-PBE0": 49.5, "r²SCAN": 79.4, "PBEsol": 20.0, "PBEsol on the mesh": 21.5}, "axial_b_MHz": {"HSE06": -50.1, "DD-PBE0": -38.6, "r²SCAN": -43.0, "PBEsol": -32.5, "PBEsol on the mesh": -20.0}, "principal_values_in_HSE06_MHz": [148, 144, -4.03], "axis_of_b_in_HSE06": "0.47 0.47 0.75", "notes_on_the_results": {"caution": ["Between the one k-point and the mesh, PBEsol differs by over a third in this shell's largest hyperfine coupling, so every method is rough there."]}}, {"nucleus": "⁷³Ge", "count": 1, "role": "the one with the most spin in HSE06", "place_Å": "1.50 1.50 1.48", "neighbours": "3 Ge at 2.42 to 2.43 Å and 1 Cd at 2.58 Å", "spin_on_each_atom": {"HSE06": 0.209, "DD-PBE0": 0.151, "r²SCAN": 0.174, "PBEsol": 0.122, "PBEsol on the mesh": 0.099}, "spin_in_its_sphere_in_HSE06": {"s": 0.011, "p": 0.116, "d": 0.001}, "isotropic_a_MHz": {"HSE06": -30.5, "DD-PBE0": -21.2, "r²SCAN": -25.9, "PBEsol": -19.1, "PBEsol on the mesh": -14.7}, "axial_b_MHz": {"HSE06": -12.2, "DD-PBE0": -8.74, "r²SCAN": -10.4, "PBEsol": -7.02}, "principal_values_in_HSE06_MHz": [-55.0, -18.4, -18.1], "axis_of_b_in_HSE06": "0.55 0.55 0.63"}, {"nucleus": "⁷³Ge", "count": 2, "place_Å": "-1.44 1.51 -1.41", "from_the_nearest_atom_with_the_most_spin_Å": 4.12, "neighbours": "3 Ge at 2.41 to 2.45 Å and 1 Cd at 2.52 Å", "spin_on_each_atom": {"HSE06": 0.042, "DD-PBE0": 0.035, "r²SCAN": 0.037, "PBEsol": 0.031, "PBEsol on the mesh": 0.029}, "spin_in_its_sphere_in_HSE06": {"s": 0.002, "p": 0.023, "d": 0.001}, "isotropic_a_MHz": {"HSE06": -5.66, "DD-PBE0": -4.24, "r²SCAN": -5.9, "PBEsol": -4.01, "PBEsol on the mesh": -3.28}, "axial_b_MHz": {"HSE06": -2.44, "DD-PBE0": -2.01, "r²SCAN": -2.22, "PBEsol": -1.74, "PBEsol on the mesh": -1.33}, "principal_values_in_HSE06_MHz": [-10.5, -3.38, -3.06], "axis_of_b_in_HSE06": "0.62 -0.27 0.74"}, {"nucleus": "⁷³Ge", "count": 2, "place_Å": "4.26 1.42 4.27", "from_the_nearest_atom_with_the_most_spin_Å": 3.93, "neighbours": "4 Ge at 2.45 Å", "spin_on_each_atom": {"HSE06": 0.033, "DD-PBE0": 0.029, "r²SCAN": 0.03, "PBEsol": 0.026, "PBEsol on the mesh": 0.02}, "spin_in_its_sphere_in_HSE06": {"s": 0.002, "p": 0.02, "d": 0.001}, "isotropic_a_MHz": {"HSE06": -4.15, "DD-PBE0": -3.42, "r²SCAN": -5.09, "PBEsol": -3.66, "PBEsol on the mesh": -2.78}, "axial_b_MHz": {"HSE06": -2.23, "DD-PBE0": -1.88, "r²SCAN": -2.07, "PBEsol": -1.66, "PBEsol on the mesh": -1.18}, "principal_values_in_HSE06_MHz": [-8.62, -2.01, -1.82], "axis_of_b_in_HSE06": "0.57 0.48 0.67"}, {"nucleus": "⁷³Ge", "count": 1, "place_Å": "4.27 4.27 1.42", "from_the_nearest_atom_with_the_most_spin_Å": 3.92, "neighbours": "4 Ge at 2.44 to 2.45 Å", "spin_on_each_atom": {"HSE06": 0.026, "DD-PBE0": 0.022, "r²SCAN": 0.024, "PBEsol": 0.02, "PBEsol on the mesh": 0.018}, "spin_in_its_sphere_in_HSE06": {"s": 0.001, "p": 0.015, "d": 0.001}, "isotropic_a_MHz": {"HSE06": -3.83, "DD-PBE0": -3.01, "r²SCAN": -4.28, "PBEsol": -3.03, "PBEsol on the mesh": -2.37}, "axial_b_MHz": {"HSE06": -1.7, "DD-PBE0": -1.42, "r²SCAN": -1.58, "PBEsol": -1.25, "PBEsol on the mesh": -1.08}, "principal_values_in_HSE06_MHz": [-7.24, -2.15, -2.09], "axis_of_b_in_HSE06": "0.54 0.54 0.64"}, {"nucleus": "⁷³Ge", "count": 2, "place_Å": "-2.82 0.05 -2.81", "from_the_nearest_atom_with_the_most_spin_Å": 6.25, "neighbours": "4 Ge at 2.44 to 2.46 Å", "spin_on_each_atom": {"HSE06": 0.029, "DD-PBE0": 0.025, "r²SCAN": 0.026, "PBEsol": 0.024, "PBEsol on the mesh": 0.018}, "spin_in_its_sphere_in_HSE06": {"s": 0.001, "p": 0.017, "d": 0.001}, "isotropic_a_MHz": {"HSE06": -3.21, "DD-PBE0": -2.58, "r²SCAN": -4.06, "PBEsol": -2.79, "PBEsol on the mesh": -1.98}, "axial_b_MHz": {"HSE06": -1.86, "DD-PBE0": -1.64, "r²SCAN": -1.75, "PBEsol": -1.49, "PBEsol on the mesh": -0.96}, "principal_values_in_HSE06_MHz": [-6.92, -1.43, -1.26], "axis_of_b_in_HSE06": "0.55 0.45 0.70"}, {"nucleus": "⁷³Ge", "count": 1, "caution": "Some of these results are doubtful; see the notes after them.", "place_Å": "-1.44 -1.43 1.48", "from_the_nearest_atom_with_the_most_spin_Å": 4.15, "neighbours": "3 Ge at 2.42 to 2.43 Å and 1 Cd at 2.51 Å", "spin_on_each_atom": {"HSE06": 0.004, "DD-PBE0": 0.005, "r²SCAN": 0.004, "PBEsol": 0.006, "PBEsol on the mesh": 0.03}, "spin_in_its_sphere_in_HSE06": {"s": -0.001, "p": 0.001, "d": 0.002}, "isotropic_a_MHz": {"HSE06": 3.76, "DD-PBE0": 2.55, "r²SCAN": 2.29, "PBEsol": 1.86, "PBEsol on the mesh": -2.92}, "axial_b_MHz": {"HSE06": -0.28, "DD-PBE0": -0.31, "r²SCAN": -0.28, "PBEsol": -0.32, "PBEsol on the mesh": 0.5}, "principal_values_in_HSE06_MHz": [4.11, 3.97, 3.19], "axis_of_b_in_HSE06": "0.60 0.60 0.52", "notes_on_the_results": {"caution": ["Between the one k-point and the mesh, PBEsol differs by over a third in this shell's largest hyperfine coupling, so every method is rough there."]}}, {"nucleus": "⁷³Ge", "count": 1, "place_Å": "-2.83 -2.83 0.05", "from_the_nearest_atom_with_the_most_spin_Å": 6.28, "neighbours": "4 Ge at 2.43 to 2.46 Å", "spin_on_each_atom": {"HSE06": 0.015, "DD-PBE0": 0.013, "r²SCAN": 0.014, "PBEsol": 0.013, "PBEsol on the mesh": 0.015}, "spin_in_its_sphere_in_HSE06": {"s": 0.001, "p": 0.009}, "isotropic_a_MHz": {"HSE06": -1.81, "DD-PBE0": -1.41, "r²SCAN": -2.2, "PBEsol": -1.62, "PBEsol on the mesh": -1.26}, "axial_b_MHz": {"HSE06": -1.01, "DD-PBE0": -0.9, "r²SCAN": -0.98, "PBEsol": -0.84, "PBEsol on the mesh": -0.79}, "principal_values_in_HSE06_MHz": [-3.83, -0.82, -0.78], "axis_of_b_in_HSE06": "0.49 0.49 0.72"}], "agreement_between_methods": {"about": "Each is against HSE06. The overlap is 1 − Σ|s − s′|/Σ(|s| + |s′|) over all atoms, and is 1 where their spins are the same. The counts and the mean are over the shells above that have a principal value of 5 MHz or more in HSE06, and the mean is of the changes' sizes, in the principal value whose axis lies nearest to that of HSE06's largest.", "DD-PBE0": {"overlap_of_the_atoms'_spins": 0.88, "shells_with_the_same_sign_of_a": "6 of 6", "same_strongest_shell": true, "mean_change_in_the_largest_principal_value_percent": 24}, "r²SCAN": {"overlap_of_the_atoms'_spins": 0.92, "shells_with_the_same_sign_of_a": "6 of 6", "same_strongest_shell": true, "mean_change_in_the_largest_principal_value_percent": 9}, "PBEsol": {"overlap_of_the_atoms'_spins": 0.82, "shells_with_the_same_sign_of_a": "6 of 6", "same_strongest_shell": true, "mean_change_in_the_largest_principal_value_percent": 32}}, "host_crystal": {"space_group": "Fd-3m", "primitive_cell_Å": ["0.0000 2.8289 -2.8289", "-2.8285 -2.8288 0.0000", "0.0000 2.8289 2.8289"], "supercell_matrix": [[3, 6, 3], [3, 0, 3], [3, 0, -3]], "nearest_image_Å": 17}, "run_times": ["a rough start in PBEsol or PBEsol+U, an HSE06 relaxation, and the couplings in HSE06 and then in the three other methods, and in PBEsol on a mesh, in VASP (216 atoms): 15,860 s on 32 vCPUs (AMD EPYC)."]}